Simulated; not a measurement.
{"material": "amorphous Y₀.₉Al₀.₁O₁.₅ on InGaAs₂", "family": "amorphous insulators on silicon, germanium and other cubic channels", "design": {"channel": "InGaAs2", "host": "Y", "guest": "Al", "share": 0.1, "nitrogen": 0}, "what": "band alignment of amorphous Y₀.₉Al₀.₁O₁.₅ and InGaAs₂(001), as the mean of 10 stacks", "method": "A stack is periodic, with two abrupt interfaces on InGaAs₂(001), and has no native oxide, interlayer, hydrogen or fixed charge. Both of the channel's faces end in Ga and In. The insulator has just enough extra anions to take the electrons of the faces' cut bonds. The channel is an unstrained, ordered cell of eight atoms, and not a random alloy. The insulator was melted and quenched between the faces by the learned potential PET-MAD, with every mass set to 25 u, under restraints that keep the channel whole, its back bonds free of anions, the anions apart and the film unpolarised. Then r²SCAN relaxed it for up to about eight steps at one k-point, with the channel's inner planes held, and lined up the two sides by the potentials at their atoms. The insulator's edges are medians over 6 cells of the glass alone, which PET-MAD quenched and r²SCAN relaxed. They are from PBE0 with 1/ε∞ of exact exchange, in one snapshot of PET-MAD's zero-point and 300 K vibrations. The channel's edges are HSE06's at r²SCAN's lattice, with the valence edge raised as spin–orbit coupling raises r²SCAN's. The code is our DFT code, but for the channel's lattice and spin–orbit shift and the glass's ε∞, which are VASP's. The optical permittivity is from r²SCAN in VASP.", "check_against_measurements": {"summary": "This method failed its check, against internal photoemission from one group on 12 channels and photoemission from seven groups on silicon. Between channels, a change in the insulator's conduction edge over the channel's valence edge was 0.68 eV off (root mean square), where 0.5 was allowed and predicting no change gives 0.70. A change of insulator was 0.69 eV off for electrons, against 0.64, and 0.87 for holes, against 0.92. Without silica, both were about twice as far off as predicting no change. Against internal photoemission, the conduction edges of insulators other than silica lay 0.5 eV too low on silicon, on average, and 0.5 eV too high on germanium. Barriers for holes were 0.7 eV too high on average, and Al₂O₃'s and HfO₂'s on silicon 0.9 to 2.3 eV too high. Nine of the alloy channels weren't compared, SiGe among them. The channel's gap, which the barrier for electrons subtracts, is unchecked, as are the density, the permittivity and the bonds.", "properties": {}}, "caveats": ["The potential feels no long-range field, and it sets where the ions near the interface end up, and so the interface's dipole. Melting eight pairs again in r²SCAN moved their mean barriers by up to 0.7 eV, and the standard errors leave that out.", "A stack has a gap if r²SCAN gives it over 0.3 eV at its one k-point. The others are averaged in, and the mean is unsound if they are the majority.", "By our own rule, a cell is partly crystallised if its cations' strongest Bragg peak is over half a perfect crystal's. Glassy ones have 0.15 to 0.4 of it, and some lie between.", "The hybrid's gaps of these glasses can miss those of real films by about 2 eV either way. Silica's is 9.9 eV against a measured 8.9 (Afanas'ev and Stesmans, 2000)."], "percent_of_stacks_with_a_gap": 100.0, "channel_gap_ev": 0.52, "values": {"electron_barrier_ev": 2.742, "hole_barrier_ev": 2.581, "insulator_gap_ev": 5.844, "density_g_cm3": 4.79, "optical_permittivity": 3.676}, "standard_errors_of_sampling": {"electron_barrier_ev": 0.147, "hole_barrier_ev": 0.096, "insulator_gap_ev": 0.128, "density_g_cm3": 0.037, "optical_permittivity": 0.026}, "standard_deviation_between_stacks_ev": 0.271, "with_the_glass_edges_from": {"r2scan": {"electron_barrier_ev": 2.139, "hole_barrier_ev": 1.462}, "hse06": {"electron_barrier_ev": 2.406, "hole_barrier_ev": 2.201}, "dielectric_dependent_pbe0_at_rest": {"electron_barrier_ev": 2.813, "hole_barrier_ev": 2.705}}, "partly_crystallised_but_counted_with_the_rest": {"stacks": "0 of 10", "cells_of_the_glass": "1 of 6"}, "definitions": "The barrier for holes is the channel's valence edge less the insulator's, and that for electrons is the insulator's conduction edge less the channel's. By our own rule, the glass's valence edge passes over one filled level for every 20 anions, which in oxides usually puts it 0.2 to 0.7 eV under the highest, and with nitrogen can put it further. Its conduction edge passes over up to as many empty levels that are spread over fewer than ten atoms.", "run_times": ["r²SCAN and HSE06 on the channel's crystal in our DFT code (8 atoms): 279 s on 16 vCPUs (AMD EPYC).", "melt, quench and vibrations of the glass with PET-MAD, 6 runs (100 atoms): 1,407 to 1,757 s each on 4 vCPUs (AMD EPYC).", "r²SCAN relaxation of the glass in our DFT code, 6 runs (100 atoms): 154 to 314 s each on 16 vCPUs (AMD EPYC).", "levels of the glass in our DFT code, once with HSE06 and twice with dielectric-dependent PBE0, 6 runs (100 atoms): 286 to 358 s each on 16 vCPUs (AMD EPYC, Intel Xeon).", "melt and quench of the insulator on the channel with PET-MAD, 10 runs (240 atoms): 413 to 1,044 s each on 16 vCPUs (Intel Xeon).", "r²SCAN relaxation of the stack in our DFT code, 10 runs (240 atoms): 258 to 469 s each on 16 vCPUs (AMD EPYC, Intel Xeon)."]}